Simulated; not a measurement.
{"formula": "Rb2CuAuF6", "space_group": "I4/mmm", "property": "electric field gradients and quadrupole couplings", "method": {"name": "r²SCAN", "program": "dft", "known_error": "These runs use the DFT code's usual PAW data, as the ground state did."}, "notes": ["The gradients are for atoms at rest. Vzz is the tensor's principal value of largest size. A coupling is the size of eQVzz/h, for the isotope's tabulated quadrupole moment Q (Stone, IAEA, INDC(NDS)-0833, 2021). A site's number counts its element's sites in the structure's order.", "Spin–orbit coupling is left out, which can move the gradients at and beside Au. In our tests it moved some heavy elements' by next to nothing, and Bi's in Bi₂Se₃ by over half.", "The remaining notes are on the crystal's structure and ground state.", "r²SCAN can choose the wrong magnetic order, or give one to a crystal that really has none."], "caution": "The crystal's structure or ground state is in some doubt; see the notes after the results.", "structure": {"cell": {"a": 5.943, "c": 9.143}, "sites": [["Rb", "4d", 0, 0.5, 0.25], ["Cu", "2a", 0, 0, 0], ["Au", "2b", 0, 0, 0.5], ["F", "4e", 0, 0, 0.2036], ["F", "8h", 0.2487, 0.2487, 0]], "relaxed_in": "r²SCAN", "starting_structure": "a calculated one from the Open Quantum Materials Database"}, "values": {"sites": {"Rb": {"Vzz_1e21_V_per_m2": 0.54, "asymmetry": 0.65, "isotope": "87Rb", "quadrupole_coupling_size_MHz": 1.75, "highest_NQR_line_MHz": 0.933}, "Cu": {"Vzz_1e21_V_per_m2": -15.1, "asymmetry": 0.3, "isotope": "63Cu", "quadrupole_coupling_size_MHz": 80.4, "highest_NQR_line_MHz": 40.8}, "Au": {"Vzz_1e21_V_per_m2": 10.4, "asymmetry": 0.31, "Vzz_axis": "at right angles to c (towards a neighbouring F)", "isotope": "197Au", "quadrupole_coupling_size_MHz": 137, "highest_NQR_line_MHz": 69.7}, "F1": {"Vzz_1e21_V_per_m2": 10.6, "asymmetry": 0.08}, "F2": {"Vzz_1e21_V_per_m2": 17.3, "asymmetry": 0.02}}}, "ground_state": {"method": "r²SCAN", "program": "dft", "energy_above_hull_meV_per_atom": 54, "magnetic_order": "antiferromagnetic"}, "notes_on_the_results": {"notes": ["By Löwdin's projections in the DFT code, Au's d orbitals hold 9.28 electrons, and dxy + dx²−y² − (dxz + dyz)/2 − dz² is +0.19, with z along the axis of Vzz. These counts move charge from anions to cations, so they compare only between sites with like neighbours, and to about 0.03 electron. A positive imbalance makes Vzz more positive, but uneven p orbitals, which aren't counted, often outweigh it.", "The gradient at Au is less sure than the known error says. Those of linear gold(I) were 11 to 38% too small, and those of square-planar gold(III) up to 1.9 mm/s off, most of all where the measured one is near zero.", "The gradients are those of the magnetic state, whose order, uneven filling of the orbitals or slight distortion can give a site a gradient or an asymmetry that the structure's symmetry forbids. Where it makes a site's atoms differ, the largest is given. Vzz runs from +16.4 to +17.3 at F2. An NQR line leaves out the hyperfine field of that order, which would split it.", "The remaining notes are on the crystal's structure and ground state.", "In its magnetic order, a distortion strains the crystal by up to 2.0% and shifts atoms by up to 0.10 Å, which is averaged out in the structure that is given.", "Without a U, the gap in r²SCAN of a compound with moments on an open d shell can be several times too narrow."]}, "run_times": {"this_property": ["r²SCAN single point with electric field gradients (20 atoms, 128 k-points, spin-polarised): 48 s on 4 vCPUs (Intel Xeon).", "r²SCAN single point (20 atoms, 128 k-points, spin-polarised): 36 s on 16 vCPUs (Intel Xeon).", "Together these used 13 vCPU-minutes."]}}